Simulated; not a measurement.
{"formula": "YScCr2B8", "space_group": "P2/m", "property": "magnetic ground state among collinear orders", "method": {"name": "r²SCAN", "program": "dft", "known_error": "On metals of V to Ni other than oxides and halides in our tests, it told rightly whether a magnet has a net moment or is an antiferromagnet in 82 of 96, made strong magnets' net moments 14% too large on average, and gave moments to 13 of 22 that have no magnetic order. Its competing phases and elements may have used any of our builds. Put on one zero, their energies agreed within 0.13 meV per atom in nine of ten, but about one magnetic run in fifty ended in another state."}, "notes": ["The moments are spins alone, and a site's is that within a sphere whose radius is about 0.4 of its atom's shortest bond.", "A label such as Cr1 counts that element's sites, in the structure's order.", "r²SCAN puts the magnetic metals Cr, Fe and Co too low in energy beside many of their compounds, so one that has been made can seem unstable, most of all where that element is among its competing phases.", "Plain r²SCAN's moments in the antiferromagnetic metals that we tested were about right where the measured ones are large, but 1 to 2 μB too high where those are about 2 μB or less. Plain r²SCAN also gives moments, small or large, to many metals that have no magnetic order."], "caution": "Some of these results are doubtful; see the notes after them.", "structure": {"cell": {"a": 5.877, "b": 3.388, "c": 11.352, "beta": 90.31}, "sites": [["Y", "2m", 0.1254, 0, 0.1525], ["Sc", "2m", 0.3753, 0, 0.6496], ["Cr", "2m", 0.1283, 0, 0.4183], ["Cr", "2m", 0.3731, 0, 0.9157], ["B", "2n", 0.0263, 0.5, 0.6905], ["B", "2n", 0.1164, 0.5, 0.5477], ["B", "2n", 0.1375, 0.5, 0.9674], ["B", "2n", 0.2173, 0.5, 0.8123], ["B", "2n", 0.2886, 0.5, 0.3171], ["B", "2n", 0.3662, 0.5, 0.4688], ["B", "2n", 0.3878, 0.5, 0.0473], ["B", "2n", 0.4787, 0.5, 0.1949]], "relaxed_in": "r²SCAN", "starting_structure": "a calculated one from the Open Quantum Materials Database"}, "values": {"magnetic_order": "antiferromagnetic", "kind_of_order_is_decided_in_this_method": true, "net_moment_μB_per_formula_unit": 0.0, "site_moments_μB": {"Cr1": [1.56, -1.56], "Cr2": [1.55, -1.55]}, "list_of_orders": [{"order": "the ground state's order (spins opposed in all of the Cr1–Cr1 pairs at 2.37 Å, all of the Cr2–Cr2 pairs at 2.39 Å, all of the Cr1–Cr1 pairs at 4.74 Å and all of the Cr1–Cr2 pairs at 4.80 Å)", "energy_meV_per_magnetic_atom": -191}, {"order": "spins opposed in all of the Cr1–Cr1 pairs at 2.37 Å, all of the Cr2–Cr2 pairs at 2.39 Å, all of the Cr1–Cr1 pairs at 4.74 Å and none of the Cr1–Cr2 pairs at 4.80 Å", "energy_meV_per_magnetic_atom": -142}, {"order": "spins opposed in all of the Cr1–Cr1 pairs at 2.37 Å, all of the Cr2–Cr2 pairs at 2.39 Å, none of the Cr1–Cr1 pairs at 4.74 Å and all of the Cr1–Cr2 pairs at 4.80 Å", "energy_meV_per_magnetic_atom": -140}, {"order": "parallel spins (0.7 μB on Cr)", "energy_meV_per_magnetic_atom": 0}]}, "ground_state": {"method": "r²SCAN", "program": "dft", "energy_above_hull_meV_per_atom": 10}, "notes_on_the_results": {"notes": ["By their coarse meshes of k-points, the list's energies can be several meV off.", "Spins are opposed in all of the Cr1–Cr1 pairs at 2.40 Å and in all of the Cr2–Cr2 pairs at 2.42 Å. The spins form alternating (001) layers, 1.9 to 3.8 Å apart.", "This is the lowest state found from 40 collinear starts. The list's distances and energies, per Cr, are from rougher runs with fewer k-points, on the structure relaxed from parallel spins. With the two compared states relaxed and with the full k-points, this state lies 198 meV per Cr below parallel spins. The list leaves out further states, from −139 up."]}}